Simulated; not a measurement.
{"fragment": "SiCH3", "formula": "SiCH3", "face": "NiSi(010)", "about": "Part of a network of reactions for the thermal atomic layer deposition of NiSi on itself. The slab was cut from the crystal at rev-vdW-DF2's lattice (a = 5.156, b = 3.364, c = 5.600 Å), and is 6.7 Å thick, with its lowest 40% of atoms held and Ni and Si outermost. In rev-vdW-DF2 its surface energy is 16% above that of the lowest face that was tried, (111), at chemical potentials midway between those of the film's equilibria with its two neighbouring solids. In rev-vdW-DF2's tests of this slab with Cl, CO and an adatom, a finer k-mesh than the energies' moved an energy of adsorption by up to 0.01 eV (0.9%), a wider cell (where the site was the same) by 0.05 eV (3.9%), and more held layers by 0.03 eV (2.3%), where the percentages are of those energies' mean size. Large adsorbates in the wide cell also shift the top atoms sideways, by up to 0.5 Å, which those tests don't cover. ", "method": "Plane-wave PAW DFT. rev-vdW-DF2 made the structures and vibrations, from starts that learned potentials proposed, and r²SCAN+rVV10, optB88-vdW and RPBE are single points on those structures. optB88-vdW is close kin to rev-vdW-DF2, so their agreement shows little, and RPBE has no dispersion, so it binds large fragments too weakly. A star marks what is adsorbed. Each fragment is alone in its cell on a clean face, where a film that grows is crowded and rough. Energies are electronic, with no zero-point energy unless they say so. The slab is Ni40Si40, with its lowest 32 atoms held, in a cell of 1.16 nm² by 22.5 Å, with a dipole correction. Its k-mesh is 2×2 shifted for structures and 3×3 shifted for energies, which are extrapolated from a Gaussian smearing of 0.2 eV. Each energy had a search for lower electronic states. rev-vdW-DF2's also tested for a magnet, and the other methods have spin only where it found one. Free molecules and solids were relaxed in rev-vdW-DF2 too, in cells and meshes of their own, and each method has one cutoff for them and the slab. Atoms count as bonded within 1.22 times the sum of their covalent radii plus 0.1 Å, and hollows of different stacking aren't told apart. Wavenumbers are with the slab held still, so by the reduced mass the stretch of a bond to one of its atoms is too low, by up to about half where that atom is much the lighter.", "search": "The learned potential PET-MAD relaxed 40 starts, which were made by docking it at random sites. It then tried 16 changes to the lowest. Another learned potential relaxed 96 more starts. DFT relaxed 5 of the proposed structures.", "known_errors": ["Against 9 binding energies of H, O and small molecules on Ru, Rh and Ir, derived from measurements, the mean absolute error was 0.33 eV (29% of the mean size) in rev-vdW-DF2, 0.49 (43%) in r²SCAN+rVV10, 0.33 (29%) in optB88-vdW and 0.29 (25%) in RPBE. In rev-vdW-DF2, all of them were too strong. RPBE's error is mostly that of NH₃ and two alkanes, which it binds too weakly or not at all. In rev-vdW-DF2, 7 differences between them of over 0.2 eV (0.61 on average) were 25% off, and 100% had the right sign. So rev-vdW-DF2 missed our pass mark (0.2 eV and 25%, with differences under 50% off and 85% right in sign). Trends between faces are barely tested. No measured case had a halogen, a precursor or a large ligand, or was on Mo or a compound.", "A random 75 early fragments were searched again, about three times as hard and from another seed. In rev-vdW-DF2 that found a state over 0.1 eV lower (3% of a mean formation energy) in 6 of them, by at most 0.8 eV. The larger ones among them had had about 50 to 65 starts on PET-MAD, where later ones have 112."], "formation_energy_eV": {"reaction": "CH4(g) + SiH4(g) → SiCH3* + 2.5 H2(g)", "rev-vdW-DF2": -0.74, "r²SCAN+rVV10": -0.78, "optB88-vdW": -0.64, "RPBE": -0.29, "range": "0.49 eV, 80% of their mean size (0.14 eV without RPBE)", "signs": "agree"}, "in_rev-vdW-DF2": {"bonded": "Si to 2 Ni and 2 Si", "bonds_to_the_slab_Å": {"Si5–Ni(s)": [2.3, 2.57], "Si5–Si(s)": [2.4, 2.47]}, "own_bonds_Å": {"C1–H2": 1.1, "C1–H3": 1.1, "C1–H4": 1.1, "C1–Si5": 1.89}, "bader_charge_e": 0.29, "bader_charges_e": {"C1": -0.71, "H2": 0.03, "H3": 0.03, "H4": 0.03, "Si5": 0.92}, "work_function_eV": {"clean": 5.01, "with_it": 4.62}, "d_band_centre_of_the_bonded_atoms_when_clean_eV": -1.77, "largest_move_of_a_slab_atom_Å": 0.19, "wavenumbers_cm-1": "78 95 101 199 222 261 676 723 736 1211 1389 1394 2939 3021 3028", "poses_and_their_eV_above_it_on_the_structures_mesh": [["Si to 2 Ni and 2 Si", 0.0], ["Si to 1 Ni and 2 Si", 0.14], ["Si to 2 Ni and 1 Si", 0.42]], "structure_Å": "C1 0.00 0.00 3.17; H2 -0.75 0.68 3.60; H3 -0.19 -1.02 3.54; H4 1.00 0.31 3.50; Si5 -0.10 0.01 1.29; Si(s) -0.31 2.13 0.04; Si(s) -2.14 -0.35 0.07; Ni(s) 1.23 -1.33 -0.02; Ni(s) 1.82 1.14 0.00"}, "run_times": ["a search for a fragment's poses with the learned potential PET-MAD (85 atoms): 163 s on 16 vCPUs (Intel Xeon).", "relaxations with a learned potential, and not DFT (85 atoms): 12 s on one shared H100.", "rev-vdW-DF2 relaxation of a slab, 6 runs (80 to 85 atoms): 40 to 538 s each on 16 vCPUs (AMD EPYC, Intel Xeon).", "rev-vdW-DF2 single point on a slab, with a search for lower electronic states, 3 runs (80 to 85 atoms): 25 to 849 s each on 16 vCPUs (AMD EPYC, Intel Xeon).", "r²SCAN+rVV10 single point on a slab, with a search for lower electronic states, 2 runs (80 to 85 atoms): 218 to 243 s each on 16 vCPUs (Intel Xeon).", "optB88-vdW single point on a slab, with a search for lower electronic states, 2 runs (80 to 85 atoms): 48 to 49 s each on 16 vCPUs (AMD EPYC, Intel Xeon).", "RPBE single point on a slab, with a search for lower electronic states, 2 runs (80 to 85 atoms): 28 to 31 s each on 16 vCPUs (AMD EPYC).", "rev-vdW-DF2 force constants of an adsorbate by finite differences in the DFT code (85 atoms): 533 s on 16 vCPUs (AMD EPYC)."]}